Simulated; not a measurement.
{"formula": "HgAu2Se2", "space_group": "C2/m", "property": "effective masses", "method": {"name": "r²SCAN+rVV10 without spin–orbit coupling or phonons, as the bare bands' conductivity masses, averaged over each edge's carriers at 300 K", "program": "The DFT code and BoltzTraP2 26.3.1", "known_error": "In our tests against HSE06 with spin–orbit coupling, r²SCAN's mean masses were 8% off for the electrons of 12 semiconductors and 13% off for the holes of nine, which were mostly too light."}, "notes": ["A carrier's mass is the harmonic mean over directions.", "The distance to the next band is the least at one k-point, among the states within 0.1 eV of the edge.", "Spin–orbit coupling on its heavy atoms can change the masses markedly.", "Coordinates of k are in the reciprocal axes of the conventional cell.", "The remaining notes are on the crystal's structure and ground state.", "The gap in r²SCAN+rVV10 is typically 20 to 30% too narrow, by our tests."], "caution": "Some of these results are doubtful; see the notes after them.", "structure": {"cell": {"a": 7.832, "b": 7.236, "c": 4.694, "beta": 103.47}, "sites": [["Hg", "2a", 0, 0, 0], ["Au", "4f", 0.25, 0.25, 0.5], ["Se", "4i", 0.2888, 0, 0.8532]], "relaxed_in": "r²SCAN+rVV10", "starting_structure": "a calculated one from the Open Quantum Materials Database"}, "values": {"electron_mass_mₑ": 0.43, "electron_masses_by_direction_mₑ": {"at 19° from a": 0.18, "along b": 1.2, "at 19° from the normal to the ab plane": 1.5}, "electron_mass_within_layers_mₑ": 0.36, "electron_density_of_states_mass_mₑ": 1.4, "effective_density_of_conduction_states_at_300_K_per_cm3": 4e+19, "conduction_bottom_at": "zone-boundary point k = (0, 0, 0.5)", "distance_to_the_next_conduction_band_eV": 0.3, "hole_mass_mₑ": 0.42, "hole_masses_by_direction_mₑ": {"at 5° from a": 0.17, "at 5° from the normal to the ab plane": 1.3, "along b": 2.4}, "hole_mass_within_layers_mₑ": 0.44, "hole_density_of_states_mass_mₑ": 0.83, "effective_density_of_valence_states_at_300_K_per_cm3": 1.9e+19, "valence_top_at": "zone-boundary point k = (1, 0, 0)", "distance_to_the_next_valence_band_eV": 0.72}, "ground_state": {"method": "r²SCAN+rVV10", "program": "dft", "energy_above_hull_meV_per_atom": 37, "magnetic_order": "none"}, "notes_on_the_results": {"notes": ["HSE06 puts the conduction bottom at zone-boundary point k = (1, 0, 0), so the electrons' masses may differ from these."]}, "run_times": {"this_property": ["r²SCAN+rVV10 single point with band energies (5 atoms, 75 k-points, bands at 114 k-points): 17 s on 4 vCPUs (Intel Xeon).", "r²SCAN+rVV10 single point with band energies, 4 runs (5 atoms, 75 k-points): from 10 s (bands at 320 k-points) to 16 s (bands at 294 k-points) on 16 vCPUs (Intel Xeon), summing to 53 s.", "BoltzTraP2, band interpolation and Boltzmann transport (5 atoms, 3 bands, 639 irreducible k-points): 7 s on 4 vCPUs (AMD EPYC).", "Together these used 16 vCPU-minutes."]}}